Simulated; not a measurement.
{"formula": "RbCuVCl6", "space_group": "C2", "property": "effective masses", "method": {"name": "r²SCAN+U+rVV10 without spin–orbit coupling or phonons, as the bare bands' conductivity masses, averaged over each edge's carriers at 300 K", "program": "The DFT code and BoltzTraP2 26.3.1"}, "notes": ["A carrier's mass is the harmonic mean over directions.", "The distance to the next band is the least at one k-point, among the states within 0.1 eV of the edge.", "A density-of-states mass is that of one band with both spins which would hold as many carriers.", "The moments are held in their order, which a real crystal may have lost at 300 K. Another order, even of nearly the same energy, can halve or double a heavy mass.", "Values are capped at 50 mₑ. A heavier mass is only rough, and the interpolation's noise can make it far too light.", "These masses can depend strongly on the U, and with the same U two codes differed by a quarter in one of our tests. Real carriers in such a crystal may hop as small polarons, which are left out.", "Coordinates of k are in the reciprocal axes of the conventional cell.", "The remaining notes are on the crystal's structure and ground state.", "r²SCAN binds monovalent Cu in halides too weakly against divalent Cu and the metal, by 0.3 to 0.5 eV for each Cu atom in our tests against measurement. So it makes the real CuCl, CuBr and CuI unstable, and halides with less Cu too stable.", "r²SCAN+U+rVV10 can choose the wrong magnetic order, or give one to a crystal that really has none.", "With a U, an order of the d orbitals can distort a crystal far more than it really does."], "caution": "Some of these results are doubtful; see the notes after them.", "structure": {"cell": {"a": 6.554, "b": 10.41, "c": 7.192, "beta": 94.4}, "sites": [["Rb", "2a", 0, 0, 0], ["Cu", "2b", 0, 0.6966, 0.5], ["V", "2b", 0, 0.3517, 0.5], ["Cl", "4c", 0.1237, 0.5338, 0.6917], ["Cl", "4c", 0.1645, 0.2177, 0.717], ["Cl", "4c", 0.1909, 0.8479, 0.667]], "relaxed_in": "r²SCAN+U+rVV10 (U = 1 eV on V)", "starting_structure": "a calculated one from the Alexandria database"}, "values": {"electron_mass_mₑ": 11, "electron_masses_by_direction_mₑ": {"along [101]": 7.6, "along b": 10, "at 5° from [10−1]": 26}, "electron_density_of_states_mass_mₑ": 5.9, "effective_density_of_conduction_states_at_300_K_per_cm3": 3.6e+20, "conduction_bottom_at": "zone-boundary point k = (0, 1, 0.5)", "distance_to_the_next_conduction_band_of_its_spin_eV": 0.53, "distance_to_the_conduction_bottom_of_the_other_spin_eV": 1.84, "hole_mass_mₑ": 14, "hole_masses_by_direction_mₑ": {"at 22° from [10−1]": 6.4, "at 17° from [101]": 20, "along b": "over 50"}, "hole_density_of_states_mass_mₑ": 8.1, "effective_density_of_valence_states_at_300_K_per_cm3": 5.8e+20, "valence_top_at": "near k = (0, 0.36, 0.5)", "distance_to_the_next_valence_band_of_its_spin_eV": 0.01, "distance_to_the_valence_top_of_the_other_spin_eV": 0.36}, "ground_state": {"method": "r²SCAN+U+rVV10", "program": "dft", "energy_above_hull_meV_per_atom": 39, "magnetic_order": "ferrimagnetic", "kind_of_order_is_decided_in_this_method": false}, "notes_on_the_results": {"notes": ["Holes, whose edge lies at a point near k = (0, 0.36, 0.5): 6.43 mₑ at 22° from [10−1], 20.0 at 17° from [101] and 74 along b, with a harmonic mean of 13.7. Their density-of-states mass, that of one band with both spins which would hold as many carriers as all their valleys do, is 8.14 mₑ. At the edge's own wavevector, the next band of its spin lies 0.25 eV lower. Among the states within 0.1 eV of the edge, that vertical distance falls to about 0.01 eV. The other spin's edge lies about 0.36 eV lower.", "HSE06 puts the valence top at zone-boundary point k = (0.5, 0.5, −0.5), so the holes' masses may differ from these.", "The gap of these bands, 0.90 eV, is well under HSE06's, 2.52, but HSE06 can overstate the gaps of such compounds, so either may be the nearer.", "The remaining notes are on the crystal's structure and ground state.", "The crystal's relaxation began in space group P312 with 9 atoms in the primitive cell, and didn't keep that symmetry.", "The magnetic order is undecided, since the lowest states are too close to rank with confidence.", "The gap depends on the order: in r²SCAN+U+rVV10 and on the same k-points, another state, with opposed spins and no net moment, has a gap that is 0.06 eV wider.", "The crystal has moments on Cu, which has no U, and in our tests on such compounds the gap in r²SCAN+U+rVV10 was typically a third of HSE06's."], "on_the_method": {"known_error": "We have no test on magnets or on bands as narrow as its electrons' and holes', whose masses depend strongly on the functional and the U, and whose real carriers often hop as small polarons."}}, "run_times": {"this_property": ["r²SCAN+U+rVV10 single point with band energies, 5 runs (9 atoms, 196 k-points, spin-polarised): from 22 s (bands at 1 k-point) to 52 s (bands at 320 k-points) on 16 vCPUs (Intel Xeon), summing to 3.0 min.", "BoltzTraP2, band interpolation and Boltzmann transport (9 atoms, 5 bands, 331 irreducible k-points): 3 s on 4 vCPUs (AMD EPYC).", "Together these used 47 vCPU-minutes."]}}